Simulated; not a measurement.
{"pair": "C–P", "atomic_numbers": [6, 15], "series": ["Short-range repulsion between C and another atom", "Short-range repulsion between P and another atom"], "about": "The energy of two neutral atoms as they're pushed together, over that of the separate atoms in the same method. It sets how an ion scatters and slows in plasma etching, sputtering and implantation. Each value is that of the lowest electronic state found with the nuclei at rest. A real collision can be too fast to stay in that state, and can eject electrons, and in a solid the neighbours change the last few eV.", "method": "All-electron calculations in PySCF, spin-unrestricted, with scalar relativity (spin-free X2C), Gaussian nuclei, density fitting and no spin–orbit coupling. The basis is Dyall's uncontracted all-electron triple-zeta one, to which we added even-tempered diffuse functions, and d and f functions in its gaps. It has no counterpoise correction. Of the functionals, r²SCAN is the main one, and only ωB97M-V has a term for dispersion.", "search": "At each distance r²SCAN searched the spins and the numbers of filled σ, π, δ and φ orbitals, in the like double-zeta basis, with real orbitals and the symmetry C2v. It moved one electron at a time, tried the neighbouring distances' configurations and orbitals, and tried opposite spins on the two atoms. The other methods ranked up to twelve of its configurations within 2 eV of its lowest, in that basis. Its own lowest few and each of theirs were then run in the triple-zeta basis, where each method gives its lowest. They all start from r²SCAN's orbitals, so they can miss a state that it puts higher or lacks, as where Hartree–Fock would part the two spins further, or slide into another of the same symmetry. No solution's stability was tested, so one may be a saddle point, and too high. For each free atom, up to eight within 2 eV were run in every method. A d-block atom was also run from every high-spin filling of its s and d orbitals, and of their hybrids. Under about 100 eV, Hartree–Fock then made a like search of its own for the pair, and gives the lower of its two results. MP2 and CCSD(T) weren't run on that search's states.", "correlated_methods": "CCSD(T) is unrestricted MP2 in the triple-zeta basis, plus the difference between CCSD(T) and MP2 in the double-zeta one, without its highest empty orbitals. For the pair it's the lowest over the configurations that are lowest in r²SCAN, ωB97M-V or MP2. A run with an amplitude over 0.6 has broken down, and isn't counted, for the pair or for an atom. CCSD(T) also needs the same Hartree–Fock determinant in both bases. So under 100 eV it isn't given where a jump in the difference between their MP2 correlation energies suggests otherwise, as at about 0.2% of points. MP2 and CCSD(T) correlate all 21 electrons.", "formulas": "ZBL, Kr–C and Molière aren't calculations of this pair. They're the general screened Coulomb formulas that simulators of sputtering and implantation use, with the last two on Firsov's screening length, as in SDTrimSP's manual (Mutzke et al., report IPP 2019-02).", "numerical_checks": "A sample of 89 pairs was searched again, about twice as widely. Atoms with open d shells are the hardest to search, and there is one such atom in 39 of those pairs, and two in 14. Of the sample's 1845 distances, the second search was over 0.05 eV lower at 5 (at worst by 0.08 eV, for Mg–La at 2.2 Å, or 4% of its energy of 2.11 eV), and the first at 4 (at worst by 0.12 eV, for Br–Zr at 2 Å, or 7.1% of its energy of -1.67 eV). At 24 test geometries of 12 pairs, a much finer grid, exact integrals on the same density, and dropping fewer nearly dependent functions each moved r²SCAN's repulsion by at most 0.004 eV, and at most 0.7%.", "lab_check": "This sort of pair hasn't been checked against measurements, which we have only for pairs of noble gases. Pairs of noble gases missed our check against 26 curves of 14 pairs, which were fitted to the scattering of fast beams between 1954 and 1974, and mostly come from one review (Leonas, Sov. Phys. Usp. 15, 266 (1973)). At the middles of those curves, from 0.4 to 78 eV, r²SCAN's closest approach is off by a mean 5.4% (the mark was 5%, the signed mean is +3.7% and the worst 13%), CCSD(T)'s by 5.4% and the ZBL formula's by 9.7%. In its changes between pairs, of a mean 0.61 Å, r²SCAN is off by 21% (the mark was a third), with the right sign in 219 of the 222 over 0.1 Å.", "free_atoms_in_r²SCAN": {"C": {"spin": 2, "highest_filled_level_eV": -6.57}, "P": {"spin": 3, "highest_filled_level_eV": -6.68}}, "energies_eV": [{"distance_Å": 0.07, "r²SCAN": 11622.8, "LDA": 11617.6, "PBE0": 11623.3, "ωB97M-V": 11625.6, "Hartree–Fock": 11630.2, "MP2": 11624.9, "CCSD(T)": 11625.7, "ZBL": 11245.8, "Kr–C": 11732.7, "Molière": 11161.4}, {"distance_Å": 0.1, "r²SCAN": 6894.2, "LDA": 6888.4, "PBE0": 6894.0, "ωB97M-V": 6895.9, "Hartree–Fock": 6900.3, "MP2": 6895.0, "CCSD(T)": 6895.8, "ZBL": 6619.8, "Kr–C": 6949.8, "Molière": 6629.2}, {"distance_Å": 0.125, "r²SCAN": 4847.3, "LDA": 4841.0, "PBE0": 4846.7, "ωB97M-V": 4848.0, "Hartree–Fock": 4852.9, "MP2": 4847.3, "CCSD(T)": 4848.0, "ZBL": 4633.9, "Kr–C": 4888.3, "Molière": 4672.4}, {"distance_Å": 0.15, "r²SCAN": 3588.3, "LDA": 3581.8, "PBE0": 3587.7, "ωB97M-V": 3588.7, "Hartree–Fock": 3593.9, "MP2": 3588.3, "CCSD(T)": 3589.0, "ZBL": 3403.6, "Kr–C": 3610.4, "Molière": 3456.1}, {"distance_Å": 0.2, "r²SCAN": 2182.1, "LDA": 2175.3, "PBE0": 2182.0, "ωB97M-V": 2182.9, "Hartree–Fock": 2189.4, "MP2": 2183.6, "CCSD(T)": 2184.5, "ZBL": 2014.8, "Kr–C": 2168.8, "Molière": 2082.2}, {"distance_Å": 0.25, "r²SCAN": 1431.2, "LDA": 1425.1, "PBE0": 1431.1, "ωB97M-V": 1431.9, "Hartree–Fock": 1438.7, "MP2": 1432.9, "CCSD(T)": 1433.6, "ZBL": 1292.2, "Kr–C": 1417.2, "Molière": 1368.8}, {"distance_Å": 0.3, "r²SCAN": 970.4, "LDA": 965.2, "PBE0": 970.2, "ωB97M-V": 970.8, "Hartree–Fock": 976.5, "MP2": 971.4, "CCSD(T)": 972.0, "ZBL": 873.9, "Kr–C": 978.2, "Molière": 955.7}, {"distance_Å": 0.35, "r²SCAN": 673.1, "LDA": 668.5, "PBE0": 672.8, "ωB97M-V": 673.3, "Hartree–Fock": 678.0, "MP2": 673.5, "CCSD(T)": 674.1, "ZBL": 614.3, "Kr–C": 701.8, "Molière": 697.3}, {"distance_Å": 0.4, "r²SCAN": 477.4, "LDA": 473.2, "PBE0": 477.2, "ωB97M-V": 477.5, "Hartree–Fock": 481.6, "MP2": 477.6, "CCSD(T)": 478.1, "ZBL": 444.9, "Kr–C": 518.0, "Molière": 526.0}, {"distance_Å": 0.45, "r²SCAN": 346.5, "LDA": 342.7, "PBE0": 346.3, "ωB97M-V": 346.6, "Hartree–Fock": 350.3, "MP2": 346.6, "CCSD(T)": 347.1, "ZBL": 330.2, "Kr–C": 391.0, "Molière": 407.1}, {"distance_Å": 0.5, "r²SCAN": 257.4, "LDA": 253.9, "PBE0": 257.2, "ωB97M-V": 257.5, "Hartree–Fock": 261.0, "MP2": 257.6, "CCSD(T)": 258.0, "ZBL": 250.0, "Kr–C": 300.5, "Molière": 321.4}, {"distance_Å": 0.6, "r²SCAN": 151.9, "LDA": 148.8, "PBE0": 151.7, "ωB97M-V": 151.9, "Hartree–Fock": 155.2, "MP2": 152.1, "CCSD(T)": 152.5, "ZBL": 150.4, "Kr–C": 185.2, "Molière": 209.4}, {"distance_Å": 0.7, "r²SCAN": 96.05, "LDA": 93.46, "PBE0": 95.93, "ωB97M-V": 96.0, "Hartree–Fock": 99.21, "MP2": 96.32, "CCSD(T)": 96.68, "ZBL": 95.09, "Kr–C": 119.4, "Molière": 142.2}, {"distance_Å": 0.8, "r²SCAN": 61.58, "LDA": 59.38, "PBE0": 61.43, "ωB97M-V": 61.36, "Hartree–Fock": 64.56, "MP2": 61.63, "CCSD(T)": 61.97, "ZBL": 62.45, "Kr–C": 79.67, "Molière": 99.18}, {"distance_Å": 0.9, "r²SCAN": 36.23, "LDA": 34.32, "PBE0": 36.09, "ωB97M-V": 36.01, "Hartree–Fock": 39.04, "MP2": 36.23, "CCSD(T)": 36.55, "ZBL": 42.24, "Kr–C": 54.7, "Molière": 70.55}, {"distance_Å": 1.0, "r²SCAN": 18.89, "LDA": 17.21, "PBE0": 18.81, "ωB97M-V": 18.72, "Hartree–Fock": 21.62, "MP2": 18.93, "CCSD(T)": 19.24, "ZBL": 29.24, "Kr–C": 38.43, "Molière": 50.9}, {"distance_Å": 1.1, "r²SCAN": 7.798, "LDA": 6.274, "PBE0": 7.759, "ωB97M-V": 7.668, "Hartree–Fock": 10.5, "MP2": 7.88, "CCSD(T)": 8.165, "ZBL": 20.63, "Kr–C": 27.51, "Molière": 37.14}, {"distance_Å": 1.2, "r²SCAN": 1.089, "LDA": -0.332, "PBE0": 1.09, "ωB97M-V": 1.005, "Hartree–Fock": 3.811, "MP2": 1.234, "CCSD(T)": 1.467, "ZBL": 14.79, "Kr–C": 20.01, "Molière": 27.33}, {"distance_Å": 1.3, "r²SCAN": -2.705, "LDA": -4.067, "PBE0": -2.67, "ωB97M-V": -2.738, "Hartree–Fock": 0.071, "MP2": -2.446, "CCSD(T)": -2.329, "ZBL": 10.75, "Kr–C": 14.74, "Molière": 20.26}, {"distance_Å": 1.4, "r²SCAN": -4.622, "LDA": -5.958, "PBE0": -4.557, "ωB97M-V": -4.602, "Hartree–Fock": -1.817, "MP2": -4.096, "CCSD(T)": -4.249, "ZBL": 7.913, "Kr–C": 10.98, "Molière": 15.11}], "closest_approach": {"about": "The turning point of a head-on collision with that energy in the centre-of-mass frame, by interpolating each method's energies.", "values": [{"energy_eV": 1, "distance_Å": {"r²SCAN": 1.202, "LDA": 1.175, "PBE0": 1.202, "ωB97M-V": 1.2, "Hartree–Fock": 1.268, "MP2": 1.205, "CCSD(T)": 1.21, "ZBL": 2.182, "Kr–C": 2.307, "Molière": 2.395}, "formulas'_errors_in_%_of_r²SCAN's_distance": {"ZBL": 81.6, "Kr–C": 92.0, "Molière": 99.3}, "of_the_methods_but_Hartree–Fock": {"spread_in_%_of_r²SCAN's_distance": 2.9, "against_ZBL": "all stop the atoms closer together"}}, {"energy_eV": 3, "distance_Å": {"r²SCAN": 1.165, "LDA": 1.143, "PBE0": 1.165, "ωB97M-V": 1.164, "Hartree–Fock": 1.217, "MP2": 1.167, "CCSD(T)": 1.172, "ZBL": 1.742, "Kr–C": 1.874, "Molière": 1.98}, "formulas'_errors_in_%_of_r²SCAN's_distance": {"ZBL": 49.5, "Kr–C": 60.8, "Molière": 69.9}, "of_the_methods_but_Hartree–Fock": {"spread_in_%_of_r²SCAN's_distance": 2.5, "against_ZBL": "all stop the atoms closer together"}}, {"energy_eV": 10, "distance_Å": {"r²SCAN": 1.076, "LDA": 1.06, "PBE0": 1.075, "ωB97M-V": 1.074, "Hartree–Fock": 1.106, "MP2": 1.077, "CCSD(T)": 1.08, "ZBL": 1.323, "Kr–C": 1.432, "Molière": 1.544}, "formulas'_errors_in_%_of_r²SCAN's_distance": {"ZBL": 23.0, "Kr–C": 33.1, "Molière": 43.5}, "of_the_methods_but_Hartree–Fock": {"spread_in_%_of_r²SCAN's_distance": 1.8, "against_ZBL": "all stop the atoms closer together"}}, {"energy_eV": 30, "distance_Å": {"r²SCAN": 0.931, "LDA": 0.922, "PBE0": 0.931, "ωB97M-V": 0.93, "Hartree–Fock": 0.947, "MP2": 0.931, "CCSD(T)": 0.933, "ZBL": 0.993, "Kr–C": 1.074, "Molière": 1.169}, "formulas'_errors_in_%_of_r²SCAN's_distance": {"ZBL": 6.6, "Kr–C": 15.3, "Molière": 25.5}, "of_the_methods_but_Hartree–Fock": {"spread_in_%_of_r²SCAN's_distance": 1.2, "against_ZBL": "all stop the atoms closer together"}}, {"energy_eV": 100, "distance_Å": {"r²SCAN": 0.691, "LDA": 0.685, "PBE0": 0.691, "ωB97M-V": 0.691, "Hartree–Fock": 0.698, "MP2": 0.692, "CCSD(T)": 0.692, "ZBL": 0.689, "Kr–C": 0.743, "Molière": 0.798}, "formulas'_errors_in_%_of_r²SCAN's_distance": {"ZBL": -0.4, "Kr–C": 7.5, "Molière": 15.4}, "of_the_methods_but_Hartree–Fock": {"spread_in_%_of_r²SCAN's_distance": 1.1, "against_ZBL": "they disagree on the sign"}}, {"energy_eV": 300, "distance_Å": {"r²SCAN": 0.4738, "LDA": 0.4717, "PBE0": 0.4737, "ωB97M-V": 0.4738, "Hartree–Fock": 0.4758, "MP2": 0.4738, "CCSD(T)": 0.4741, "ZBL": 0.4668, "Kr–C": 0.5, "Molière": 0.515}, "formulas'_errors_in_%_of_r²SCAN's_distance": {"ZBL": -1.5, "Kr–C": 5.6, "Molière": 8.8}, "of_the_methods_but_Hartree–Fock": {"spread_in_%_of_r²SCAN's_distance": 0.5, "against_ZBL": "all stop the atoms farther apart"}}, {"energy_eV": 1000, "distance_Å": {"r²SCAN": 0.296, "LDA": 0.2953, "PBE0": 0.296, "ωB97M-V": 0.2961, "Hartree–Fock": 0.2968, "MP2": 0.2961, "CCSD(T)": 0.2962, "ZBL": 0.2821, "Kr–C": 0.2969, "Molière": 0.2933}, "formulas'_errors_in_%_of_r²SCAN's_distance": {"ZBL": -4.7, "Kr–C": 0.3, "Molière": -0.9}, "of_the_methods_but_Hartree–Fock": {"spread_in_%_of_r²SCAN's_distance": 0.3, "against_ZBL": "all stop the atoms farther apart"}}, {"energy_eV": 3000, "distance_Å": {"r²SCAN": 0.1667, "LDA": 0.1665, "PBE0": 0.1667, "ωB97M-V": 0.1668, "Hartree–Fock": 0.1669, "MP2": 0.1668, "CCSD(T)": 0.1668, "ZBL": 0.1612, "Kr–C": 0.167, "Molière": 0.1629}, "formulas'_errors_in_%_of_r²SCAN's_distance": {"ZBL": -3.3, "Kr–C": 0.1, "Molière": -2.3}, "of_the_methods_but_Hartree–Fock": {"spread_in_%_of_r²SCAN's_distance": 0.2, "against_ZBL": "all stop the atoms farther apart"}}]}, "momentum_transfer_cross_section": {"about": "The classical scattering integral of 1 − cos θ over the impact area, at that energy in the centre-of-mass frame, by our own quadrature. A calculated curve counts only where it's positive, so the pair's attraction is left out. The nuclear stopping is the energy that the moving atom loses to one at rest, integrated over the impact area, and so is that area times half its loss in a head-on collision. It's for the elements' mean masses, and leaves out electronic stopping.", "values": [{"energy_eV": 100, "area_Å²": {"r²SCAN": 1.92, "LDA": 1.89, "PBE0": 1.92, "ωB97M-V": 1.92, "Hartree–Fock": 1.96, "MP2": 1.92, "CCSD(T)": 1.92, "ZBL": 1.9, "Kr–C": 2.22, "Molière": 2.61}, "formulas'_errors_in_%_of_r²SCAN's_area": {"ZBL": -0.8, "Kr–C": 15.8, "Molière": 36.3}, "nuclear_stopping": {"C on P": {"energy_in_the_laboratory_eV": 139, "eV_Å²": {"r²SCAN": 107.0, "ZBL": 106.0}}, "P on C": {"energy_in_the_laboratory_eV": 358, "eV_Å²": {"r²SCAN": 276.0, "ZBL": 274.0}}}}, {"energy_eV": 300, "area_Å²": {"r²SCAN": 0.952, "LDA": 0.94, "PBE0": 0.951, "ωB97M-V": 0.952, "Hartree–Fock": 0.963, "MP2": 0.952, "CCSD(T)": 0.954, "ZBL": 0.919, "Kr–C": 1.06, "Molière": 1.18}, "formulas'_errors_in_%_of_r²SCAN's_area": {"ZBL": -3.4, "Kr–C": 11.9, "Molière": 24.3}, "nuclear_stopping": {"C on P": {"energy_in_the_laboratory_eV": 416, "eV_Å²": {"r²SCAN": 160.0, "ZBL": 154.0}}, "P on C": {"energy_in_the_laboratory_eV": 1074, "eV_Å²": {"r²SCAN": 411.0, "ZBL": 397.0}}}}, {"energy_eV": 1000, "area_Å²": {"r²SCAN": 0.391, "LDA": 0.389, "PBE0": 0.391, "ωB97M-V": 0.391, "Hartree–Fock": 0.393, "MP2": 0.391, "CCSD(T)": 0.392, "ZBL": 0.363, "Kr–C": 0.41, "Molière": 0.416}, "formulas'_errors_in_%_of_r²SCAN's_area": {"ZBL": -7.2, "Kr–C": 4.7, "Molière": 6.3}, "nuclear_stopping": {"C on P": {"energy_in_the_laboratory_eV": 1388, "eV_Å²": {"r²SCAN": 219.0, "ZBL": 203.0}}, "P on C": {"energy_in_the_laboratory_eV": 3579, "eV_Å²": {"r²SCAN": 564.0, "ZBL": 523.0}}}}, {"energy_eV": 3000, "area_Å²": {"r²SCAN": 0.145, "LDA": 0.144, "PBE0": 0.145, "ωB97M-V": 0.145, "Hartree–Fock": 0.145, "MP2": 0.145, "CCSD(T)": 0.145, "ZBL": 0.132, "Kr–C": 0.144, "Molière": 0.14}, "formulas'_errors_in_%_of_r²SCAN's_area": {"ZBL": -8.6, "Kr–C": -0.2, "Molière": -3.4}, "nuclear_stopping": {"C on P": {"energy_in_the_laboratory_eV": 4163, "eV_Å²": {"r²SCAN": 242.0, "ZBL": 222.0}}, "P on C": {"energy_in_the_laboratory_eV": 10736, "eV_Å²": {"r²SCAN": 625.0, "ZBL": 571.0}}}}]}, "electronic_states": {"about": "In r²SCAN. The screening is the energy as a share of the bare nuclei's repulsion. The spin is the excess of electrons with one spin over those with the other, or 2S. Where S² is well over S(S + 1), the determinant mixes several spin states, and its spin needn't be the true ground state's. Other methods' spins are given where their lowest configuration's differs. A dipole is positive if the second atom's end is. The next configuration's energy is over the lowest's, and is given only where one that was run lies within 1 eV. It has to differ in its numbers of σ, π, δ or φ electrons, or of doubly filled orbitals.", "values": [{"distance_Å": 0.07, "screening": 0.628, "electrons": "12 σ, 9 π", "spin": 3, "S²": 3.75, "highest_filled_level_eV": -2.78, "dipole_D": 3.8, "next_configuration_eV": 0.04, "starts_tried": 18}, {"distance_Å": 0.1, "screening": 0.532, "electrons": "12 σ, 9 π", "spin": 3, "S²": 3.75, "highest_filled_level_eV": -2.65, "dipole_D": 4.28, "spin_in_other_methods": {"ωB97M-V": 1, "CCSD(T)": 1}, "next_configuration_eV": 0.31, "starts_tried": 20}, {"distance_Å": 0.125, "screening": 0.468, "electrons": "13 σ, 8 π", "spin": 1, "S²": 0.75, "highest_filled_level_eV": -2.53, "dipole_D": 4.31, "next_configuration_eV": 0.67, "starts_tried": 11}, {"distance_Å": 0.15, "screening": 0.415, "electrons": "13 σ, 8 π", "spin": 1, "S²": 0.75, "highest_filled_level_eV": -2.53, "dipole_D": 4.39, "next_configuration_eV": 0.51, "starts_tried": 8}, {"distance_Å": 0.2, "screening": 0.337, "electrons": "12 σ, 9 π", "spin": 1, "S²": 0.75, "highest_filled_level_eV": -1.05, "dipole_D": -3.02, "next_configuration_eV": 0.63, "starts_tried": 8}, {"distance_Å": 0.25, "screening": 0.276, "electrons": "12 σ, 9 π", "spin": 1, "S²": 0.75, "highest_filled_level_eV": -1.93, "dipole_D": -2.61, "starts_tried": 6}, {"distance_Å": 0.3, "screening": 0.225, "electrons": "12 σ, 9 π", "spin": 1, "S²": 0.76, "highest_filled_level_eV": -2.57, "dipole_D": -2.39, "starts_tried": 6}, {"distance_Å": 0.35, "screening": 0.182, "electrons": "12 σ, 9 π", "spin": 1, "S²": 0.76, "highest_filled_level_eV": -2.78, "dipole_D": -2.31, "starts_tried": 6}, {"distance_Å": 0.4, "screening": 0.147, "electrons": "12 σ, 9 π", "spin": 1, "S²": 0.76, "highest_filled_level_eV": -2.8, "dipole_D": -2.26, "starts_tried": 6}, {"distance_Å": 0.45, "screening": 0.12, "electrons": "12 σ, 9 π", "spin": 1, "S²": 0.76, "highest_filled_level_eV": -2.76, "dipole_D": -2.17, "starts_tried": 6}, {"distance_Å": 0.5, "screening": 0.0993, "electrons": "12 σ, 9 π", "spin": 1, "S²": 0.76, "highest_filled_level_eV": -2.72, "dipole_D": -2.03, "starts_tried": 6}, {"distance_Å": 0.6, "screening": 0.0703, "electrons": "12 σ, 9 π", "spin": 1, "S²": 0.76, "highest_filled_level_eV": -2.64, "dipole_D": -1.71, "starts_tried": 6}, {"distance_Å": 0.7, "screening": 0.0519, "electrons": "12 σ, 9 π", "spin": 1, "S²": 0.76, "highest_filled_level_eV": -2.55, "dipole_D": -1.45, "starts_tried": 6}, {"distance_Å": 0.8, "screening": 0.038, "electrons": "13 σ, 8 π", "spin": 1, "S²": 0.76, "highest_filled_level_eV": -2.98, "dipole_D": 1.28, "next_configuration_eV": 0.85, "starts_tried": 6}, {"distance_Å": 0.9, "screening": 0.0252, "electrons": "13 σ, 8 π", "spin": 1, "S²": 0.76, "highest_filled_level_eV": -5.0, "dipole_D": 1.19, "starts_tried": 6}, {"distance_Å": 1.0, "screening": 0.0146, "electrons": "13 σ, 8 π", "spin": 1, "S²": 0.76, "highest_filled_level_eV": -6.49, "dipole_D": 0.95, "starts_tried": 6}, {"distance_Å": 1.1, "screening": 0.00662, "electrons": "13 σ, 8 π", "spin": 1, "S²": 0.76, "highest_filled_level_eV": -7.31, "dipole_D": 0.82, "starts_tried": 5}, {"distance_Å": 1.2, "screening": 0.00101, "electrons": "13 σ, 8 π", "spin": 1, "S²": 0.76, "highest_filled_level_eV": -7.79, "dipole_D": 0.79, "starts_tried": 10}, {"distance_Å": 1.3, "screening": -0.00271, "electrons": "13 σ, 8 π", "spin": 1, "S²": 0.77, "highest_filled_level_eV": -8.1, "dipole_D": 0.8, "starts_tried": 10}, {"distance_Å": 1.4, "screening": -0.00499, "electrons": "13 σ, 8 π", "spin": 1, "S²": 0.78, "highest_filled_level_eV": -7.84, "dipole_D": 0.83, "starts_tried": 10}]}, "convergence_with_the_basis": [{"distance_Å": 0.15, "r²SCAN_eV": {"double_zeta": 3597.1, "triple_zeta": 3588.3, "quadruple_zeta": 3587.8}, "triple_over_quadruple_in_%": 0.0}, {"distance_Å": 0.5, "r²SCAN_eV": {"double_zeta": 259.2, "triple_zeta": 257.4, "quadruple_zeta": 257.3}, "triple_over_quadruple_in_%": 0.0}, {"distance_Å": 0.9, "r²SCAN_eV": {"double_zeta": 36.88, "triple_zeta": 36.23, "quadruple_zeta": 36.18}, "triple_over_quadruple_in_%": 0.1}, {"distance_Å": 1.2, "r²SCAN_eV": {"double_zeta": 1.342, "triple_zeta": 1.089, "quadruple_zeta": 1.064}, "triple_over_quadruple_in_%": 2.3}], "against_VASP": {"about": "How close VASP's PAW files can come. These are other runs than those above: r²SCAN without spin and with Fermi smearing of 0.3 eV, for the pair and its atoms, so that both codes treat spin and occupations alike. The values are free energies. VASP had its PBE-made files, a cubic box of 11 Å and the stated cutoff. Its error is against PySCF with all electrons, and includes those of its frozen cores, its overlapping spheres, its cutoff and its box, and that of PySCF's basis. The box's reached 3.5% in tests with Cs, at 3 eV. VASP's error is given as a percentage only where the all-electron repulsion is over 3 eV. A null is a run that didn't converge or finish, as VASP's may not where its spheres overlap far.", "values": [{"distance_Å": 0.5, "all_electrons_eV": 255.1, "VASP_eV": {"C and P at 400 eV": 217.9, "C_h_GW and P_h at 900 eV": 194.1}, "error_in_%": {"C and P at 400 eV": -14.6, "C_h_GW and P_h at 900 eV": -23.9}}, {"distance_Å": 0.6, "all_electrons_eV": 149.5, "VASP_eV": {"C and P at 400 eV": 142.6, "C_h_GW and P_h at 900 eV": 131.3}, "error_in_%": {"C and P at 400 eV": -4.6, "C_h_GW and P_h at 900 eV": -12.2}}, {"distance_Å": 0.7, "all_electrons_eV": 93.68, "VASP_eV": {"C and P at 400 eV": 93.43, "C_h_GW and P_h at 900 eV": 89.29}, "error_in_%": {"C and P at 400 eV": -0.3, "C_h_GW and P_h at 900 eV": -4.7}}, {"distance_Å": 0.8, "all_electrons_eV": 59.36, "VASP_eV": {"C and P at 400 eV": 58.57, "C_h_GW and P_h at 900 eV": 58.16}, "error_in_%": {"C and P at 400 eV": -1.3, "C_h_GW and P_h at 900 eV": -2.0}}, {"distance_Å": 0.9, "all_electrons_eV": 34.36, "VASP_eV": {"C and P at 400 eV": 33.46, "C_h_GW and P_h at 900 eV": 33.74}, "error_in_%": {"C and P at 400 eV": -2.6, "C_h_GW and P_h at 900 eV": -1.8}}, {"distance_Å": 1.0, "all_electrons_eV": 17.15, "VASP_eV": {"C and P at 400 eV": 16.42, "C_h_GW and P_h at 900 eV": 16.77}, "error_in_%": {"C and P at 400 eV": -4.3, "C_h_GW and P_h at 900 eV": -2.2}}, {"distance_Å": 1.1, "all_electrons_eV": 6.077, "VASP_eV": {"C and P at 400 eV": 5.582, "C_h_GW and P_h at 900 eV": 5.877}, "error_in_%": {"C and P at 400 eV": -8.1, "C_h_GW and P_h at 900 eV": -3.3}}, {"distance_Å": 1.2, "all_electrons_eV": -0.642, "VASP_eV": {"C and P at 400 eV": -0.932, "C_h_GW and P_h at 900 eV": -0.738}}, {"distance_Å": 1.3, "all_electrons_eV": -4.469, "VASP_eV": {"C and P at 400 eV": -4.623, "C_h_GW and P_h at 900 eV": -4.514}}, {"distance_Å": 1.4, "all_electrons_eV": -6.45, "VASP_eV": {"C and P at 400 eV": -6.531, "C_h_GW and P_h at 900 eV": -6.474}}, {"distance_Å": 1.5, "all_electrons_eV": -7.305, "VASP_eV": {"C and P at 400 eV": -7.349, "C_h_GW and P_h at 900 eV": -7.319}}, {"distance_Å": 1.6, "all_electrons_eV": -7.493, "VASP_eV": {"C and P at 400 eV": -7.519, "C_h_GW and P_h at 900 eV": -7.502}}, {"distance_Å": 1.8, "all_electrons_eV": -6.888, "VASP_eV": {"C and P at 400 eV": -6.896, "C_h_GW and P_h at 900 eV": -6.892}}]}, "run_times": ["a free atom's levels in PySCF, in r²SCAN and then Hartree–Fock, to choose its frozen core, 2 runs (1 atoms): 2 to 3 s each on 16 vCPUs (AMD EPYC).", "all-electron runs of a free atom in PySCF: a search of its configurations in r²SCAN, and then LDA, PBE0, ωB97M-V, Hartree–Fock, MP2 and CCSD(T), 2 runs (1 atoms): 6 to 8 s each on 16 vCPUs (AMD EPYC).", "all-electron runs of the pair at each distance in PySCF: a search of its configurations in r²SCAN, and then LDA, PBE0, ωB97M-V, Hartree–Fock, MP2 and CCSD(T) (2 atoms): 917 s on 16 vCPUs (AMD EPYC).", "a search of the pair's configurations, in all-electron Hartree–Fock in PySCF (2 atoms): 18 s on 16 vCPUs (AMD EPYC).", "all-electron r²SCAN single points without spin in PySCF, of the pair and its atoms (2 atoms): 22 s on 16 vCPUs (AMD EPYC)."]}